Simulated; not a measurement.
{"formula": "Ba2Al2O5", "space_group": "Imma", "property": "Seebeck coefficient against doping and temperature", "of": {"carriers": "holes"}, "method": {"name": "Boltzmann equation at a constant relaxation time, on HSE06's bands with spin–orbit coupling, as our own script fitted them to its levels and r²SCAN's", "program": "The DFT code and BoltzTraP2 26.3.1", "known_error": "In our only tests with gaps over 1 eV in r²SCAN, on three oxides and TiCoSb, whose gaps reach 2.2 eV, it fell short of all 14 measured coefficients, typically by a third."}, "notes": ["BoltzTraP2 interpolated the bands from 116 k-points that symmetry leaves distinct, and misses further points near the edges by about 1 meV.", "Each mass is that of one parabolic band with as many holes and the same conductivity or Seebeck coefficient.", "While one sign of carrier conducts, the coefficient depends on how the relaxation time changes with energy, and not on its length. The second set of values has scattering in proportion to the density of states, which in doped crystals missed measurements by more, nearly always falling short, and sometimes had the wrong sign.", "Doping only moves the Fermi level in the static crystal's bands, which is crude at 10²¹ per cm³. Phonon drag and polarons are left out, and whether the crystal can be so doped or so heated isn't calculated.", "The remaining notes are on the crystal's structure and ground state.", "The gap in r²SCAN is typically 20 to 30% too narrow, by our tests."], "caution": "Some of these results are doubtful; see the notes after them.", "structure": {"cell": {"a": 5.687, "b": 14.811, "c": 5.812}, "sites": [["Ba", "8h", 0, 0.1184, 0.5072], ["Al", "4a", 0, 0, 0], ["Al", "4e", 0, 0.25, 0.0748], ["O", "4c", 0.25, 0.25, 0.25], ["O", "8g", 0.25, 0.0063, 0.25], ["O", "8h", 0, 0.1399, 0.9576]], "relaxed_in": "r²SCAN", "starting_structure": "a guess, made by putting other elements into a known structure and scaling its cell"}, "values": {"net_doping_per_cm3": [1e+18, 1e+19, 1e+20, 1e+21], "seebeck_coefficient_microvolt_per_K": {"300 K": [681, 483, 292, 142], "600 K": [779, 581, 384, 192], "900 K": [817, 618, 420, 223]}, "seebeck_coefficient_with_scattering_by_density_of_states_microvolt_per_K": {"300 K": [612, 414, 218, 68], "600 K": [708, 510, 313, 132], "900 K": [762, 564, 366, 174]}, "seebeck_coefficient_by_axis_microvolt_per_K": {"a": {"300 K": [696, 498, 306, 148], "600 K": [781, 583, 385, 189], "900 K": [811, 612, 414, 215]}, "b": {"300 K": [964, 767, 565, 321], "600 K": [938, 739, 539, 323], "900 K": [935, 737, 538, 332]}, "c": {"300 K": [620, 422, 225, 79], "600 K": [748, 550, 355, 189], "900 K": [826, 628, 432, 247]}}, "conductivity_over_relaxation_time_1e18_per_ohm_m_s": {"300 K": [0.014, 0.14, 1.3, 13], "600 K": [0.011, 0.11, 1.1, 11], "900 K": [0.0089, 0.089, 0.88, 8.3]}, "conductivity_over_relaxation_time_by_axis_1e18_per_ohm_m_s": {"a": {"300 K": [0.032, 0.32, 3.2, 34], "600 K": [0.029, 0.29, 2.9, 28], "900 K": [0.022, 0.22, 2.2, 21]}, "b": {"300 K": [0.00011, 0.0012, 0.013, 0.32], "600 K": [0.00057, 0.0057, 0.058, 0.72], "900 K": [0.00084, 0.0084, 0.085, 0.92]}, "c": {"300 K": [0.0085, 0.084, 0.79, 4.1], "600 K": [0.0045, 0.045, 0.44, 3.5], "900 K": [0.0034, 0.034, 0.33, 3.1]}}, "fermi_level_below_the_valence_band_top_eV": {"300 K": [-0.14, -0.08, -0.02, 0.07], "600 K": [-0.35, -0.23, -0.11, 0.03], "900 K": [-0.58, -0.4, -0.22, -0.03]}, "conductivity_mass_in_electron_masses": {"300 K": [2.1, 2.1, 2.1, 2.2], "600 K": [2.5, 2.5, 2.5, 2.7], "900 K": [3.2, 3.2, 3.2, 3.4]}, "seebeck_mass_in_electron_masses": {"300 K": [4.3, 4.3, 4.4, 5.7], "600 K": [4.6, 4.6, 4.6, 4.5], "900 K": [4.1, 4.1, 4.1, 3.9]}, "highest_power_factor_over_relaxation_time_1e10_W_per_m_K2_s": {"300 K": 26, "600 K": 39, "900 K": 41}, "doping_at_that_power_factor_per_cm3": {"300 K": 1e+21, "600 K": 1e+21, "900 K": 1e+21}, "seebeck_coefficient_at_that_power_factor_microvolt_per_K": {"300 K": 142, "600 K": 192, "900 K": 223}, "gap_of_these_bands_eV": 4.17}, "ground_state": {"method": "r²SCAN", "program": "dft", "energy_above_hull_meV_per_atom": 141, "magnetic_order": "none"}, "notes_on_the_results": {"notes": ["The bands are r²SCAN's, corrected by a fit to HSE06's own levels at 37 k-points. Near the edges the fit misses a point that is left out of it by about 3 meV, on average.", "The bands have a gap of 4.17 eV, against a gap of 3.22 eV in r²SCAN with spin–orbit coupling.", "Within 0.3 eV of their top, the valence bands have maxima at the zone-boundary point k = (0, 1, 0) (one valley), at Γ (one valley, 0.09 eV lower), at a point near k = (0.35, 0, 0.38) (4 valleys, 0.13 eV lower), at a point near k = (0, 0.99, 0.32) (2 valleys, 0.21 eV lower) and further off at other points. Here k is in the reciprocal axes of the conventional cell. Valleys with a barrier of under 15 meV between them count as one.", "The values without an axis are for grains of all orientations side by side. It can conduct under 5% as well along b as it does at best, so the coefficient there is of little use.", "The highest power factor is sought among the dopings of 10¹⁷ to 10²¹ per cm³ that give the coefficient the carriers' own sign, and leave the Fermi level within 0.5 eV of the gap. At 300, 600 and 900 K it is still rising at one of those limits.", "The remaining notes are on the crystal's structure and ground state.", "The crystal's relaxation began in space group Ima2 with 18 atoms in the primitive cell, and ended within 0.03 Å of the higher symmetry of space group Imma."]}, "run_times": {"this_property": ["r²SCAN+SOC single point with band energies, 5 runs (18 atoms, 36 k-points): from 12 s (bands at 6 k-points) to 33 s (bands at 85 k-points) on 16 vCPUs (AMD EPYC), summing to 95 s.", "Gaussian-process model of a hybrid's correction to the bands, 3 runs: 1 to 2 s each on 4 vCPUs (AMD EPYC), summing to 4 s.", "HSE06+SOC single point with band energies, 2 runs (18 atoms, 16 k-points, light settings): 77 s (bands at 13 k-points) and 1.8 min (bands at 18 k-points) on 16 vCPUs (AMD EPYC).", "BoltzTraP2, band interpolation and Boltzmann transport (18 atoms, 12 bands, 116 irreducible k-points): 6 s on 4 vCPUs (AMD EPYC).", "BoltzTraP2, band interpolation and search for valleys (18 atoms, 12 bands, 116 irreducible k-points): 3 s on 4 vCPUs (AMD EPYC).", "Together these used 76 vCPU-minutes."]}}